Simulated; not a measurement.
{"formula": "RbSn2Br5", "space_group": "I4/mcm", "property": "relaxed structure and ground state", "method": {"name": "PBEsol", "program": "VASP 6.6.1", "in_general": "The crystal is relaxed with density functional theory in VASP, a plane-wave PAW code, using PBEsol, a GGA functional, with spin. DFT starts from a learned potential's guess (PET-MAD or PET-OMat) where that lies near the starting structure, and from the starting structure too where the guess goes far. A few collinear magnetic orders are tried wherever a moment survives, and the relaxation keeps the starting symmetry unless such an order lowers it. All this is at 0 K, for perfectly ordered crystals, without zero-point energy, spin–orbit coupling, a Hubbard U or long-range dispersion forces. VASP gives the energies, forces and stresses, and our own optimiser moves the atoms and the cell, with the stress corrected for the finite cutoff."}, "values": {"volume_Å3_per_atom": 31.45, "density_g_per_cm3": 4.77, "formation_energy_eV_per_atom": -1.036, "band_gap_eV": 2.25, "least_direct_gap_eV": 2.49, "magnetic_order": "none"}, "structure": {"cell": {"a": 8.227, "c": 14.868}, "sites": [["Rb", "4a", 0, 0, 0.25], ["Sn", "8h", 0.1695, 0.6695, 0], ["Br", "4c", 0, 0, 0], ["Br", "16l", 0.1587, 0.6587, 0.3684]], "relaxed_in": "PBEsol", "starting_structure": "a calculated one from the Materials Project", "before_relaxation": {"space_group": "I4/mcm", "cell": {"a": 8.472, "c": 15.096}, "sites": [["Rb", "4a", 0, 0, 0.25], ["Sn", "8h", 0.1815, 0.6815, 0], ["Br", "4c", 0, 0, 0], ["Br", "16l", 0.1631, 0.6631, 0.3672]]}}, "notes_on_the_results": {"notes": ["Relaxed RbSn₂Br₅: space group I4/mcm, 16 atoms in the primitive cell, 31.45 Å³ per atom, 4.77 g/cm³", "Neighbours: Rb has 10 Br (8 at 3.56 and 2 at 3.72 Å). Sn has 8 Br (2 at 2.80, 2 at 3.06 and 4 at 3.34 Å). Br1 has 4 Sn at 3.06 Å and 2 Rb at 3.72 Å. Br2 has 3 Sn (1 at 2.80 and 2 at 3.34 Å) and 2 Rb at 3.56 Å. The shortest Sn–Sn distance is 3.95 Å.", "Formation energy: −1.036 eV per atom, from bcc Rb (space group Im-3m), white Sn (space group I4_1/amd; PBEsol puts this form 30 meV per atom lower than grey Sn) and solid Br₂ (space group Cmce).", "Magnetism: no moments survive from a start with parallel spins.", "Band gap (PBEsol): 2.25 eV, indirect, from a point near k = (0.27, 0.25, 0.93) to the zone-boundary point k = (0, 0, 1). At their nearest, the two edges' k-points lie 0.28 Å⁻¹ apart. The least direct gap is 2.49 eV, at a point near k = (0.06, 0.04, 1). Here k is in the reciprocal axes of the conventional cell."]}, "run_times": {"this_calculation": ["VASP, PBEsol single point, 2 runs (16 atoms): 79 s (16 k-points, spin-polarised, light settings) and 2.1 min (36 k-points) on 32 vCPUs (AMD EPYC).", "The learned potential PET-OMat, finite-difference Hessian to precondition DFT's relaxation (16 atoms): 9 s on 4 vCPUs (Intel Xeon).", "VASP, PBEsol relaxation (16 atoms, 16 k-points, 5 steps): 2.8 min on 32 vCPUs (AMD EPYC).", "VASP, PBEsol single point with band energies (16 atoms, 16 k-points, bands at 114 k-points): 6.2 min on 32 vCPUs (AMD EPYC).", "Together these used 6.6 vCPU-hours."]}}